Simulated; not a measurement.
{"formula": "La4GeSe3", "space_group": "I4/mmm", "property": "relaxed structure and formation energy", "method": {"name": "r²SCAN+rVV10", "program": "dft", "known_error": "On compounds with a large volume per atom in our tests, it missed measured formation enthalpies by 0.06 eV per atom and volumes by 1.7% on average. Its competing phases and elements may have used any of our builds. Put on one zero, their energies agreed within 0.13 meV per atom in nine of ten, but about one magnetic run in fifty ended in another state."}, "notes": ["A learned potential took the relaxation's first steps, and DFT finished it. No distortion of lower symmetry was looked for, except any that an order of spins or orbitals brings, so the crystal may be unstable against one.", "The hull is built from a list of measured and predicted phases of these elements, in the same method. Most of those were relaxed by a learned potential and then loosely by DFT, which in a few left the potential's cell as it was.", "The states at the Fermi level are averaged over about 0.1 eV.", "A label such as La1 counts that element's sites, in the structure's order.", "The formation energy is relative to double hcp La, diamond Ge and trigonal Se.", "Our list of phases has no other structure of this formula, so none was compared."], "structure": {"cell": {"a": 6.123, "c": 12.289}, "sites": [["La", "4c", 0, 0.5, 0], ["La", "4e", 0, 0, 0.2456], ["Ge", "2a", 0, 0, 0], ["Se", "2b", 0, 0, 0.5], ["Se", "4d", 0, 0.5, 0.25]], "relaxed_in": "r²SCAN+rVV10", "before_relaxation": {"source": "a calculated one from the Alexandria database", "space_group": "I4/mmm", "cell": {"a": 6.143, "c": 12.327}, "sites": [["La", "4c", 0, 0.5, 0], ["La", "4e", 0, 0, 0.2465], ["Ge", "2a", 0, 0, 0], ["Se", "2b", 0, 0, 0.5], ["Se", "4d", 0, 0.5, 0.25]]}}, "values": {"formation_energy_eV_per_atom": -2.027, "energy_above_hull_meV_per_atom": 0, "cohesive_energy_eV_per_atom": 5.66, "band_gap_eV": 0.0, "states_at_fermi_level_per_eV_per_atom": 0.39, "unenhanced_sommerfeld_coefficient_mJ_per_K2_per_mol_of_atoms": 0.92, "density_g_per_cm3": 6.24, "volume_Å3_per_atom": 28.8, "magnetic_order": "none", "dimensions_of_bonding": 3, "is_polar": false, "nearest_neighbours_Å": {"La–Ge": 3.02, "La–Se": 3.06}, "neighbours": {"La1": "2 Ge at 3.06 Å and 4 Se (2 at 3.06 and 2 at 3.07 Å)", "La2": "1 Ge at 3.02 Å and 5 Se (4 at 3.06 and 1 at 3.13 Å)", "Ge": "6 La (2 at 3.02 and 4 at 3.06 Å) [octahedron]", "Se1": "6 La (4 at 3.06 and 2 at 3.13 Å)", "Se2": "6 La (4 at 3.06 and 2 at 3.07 Å)"}, "lowest_mixture_of_other_formulas": [{"formula": "La10Ge3Se7", "space_group": "C2/m", "share_of_atoms": 0.5, "formation_energy_eV_per_atom": -1.968, "structure_is_by_analogy": true}, {"formula": "La5GeSe4", "space_group": "I4/m", "share_of_atoms": 0.5, "formation_energy_eV_per_atom": -2.077, "structure_is_from": "Alexandria"}], "energy_above_that_mixture_meV_per_atom": -4}, "notes_on_the_results": {"notes": ["Through its 4 Se, La1 shares edges with 4 La, and corners with 12 La (La–Se–La 89 to 180°). Through its 5 Se, La2 shares edges with 8 La, and corners with 9 La (La–Se–La 89 to 180°). That count leaves out Ge.", "The relaxed crystal is itself among the listed phases, one from Alexandria.", "No lower state came from starting with parallel spins."]}, "run_times": {"relaxation_and_ground_state": ["The learned potential PET-MAD, first guess at the structure, which DFT may not use (8 atoms): 11 s on 4 vCPUs (AMD EPYC).", "r²SCAN+rVV10 single point, 5 runs (8 atoms): from 10 s (147 k-points, light settings) to 22 s (392 k-points) on 4 vCPUs (AMD EPYC), summing to 73 s.", "r²SCAN+rVV10 relaxation (8 atoms, 200 k-points, 4 steps): 9 s on 16 vCPUs (AMD EPYC).", "r²SCAN+rVV10 single point with band energies (8 atoms, 200 k-points, bands at 112 k-points): 11 s on 16 vCPUs (AMD EPYC).", "Together these used 11 vCPU-minutes."]}}